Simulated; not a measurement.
{"formula": "Ir2ZnGe", "space_group": "P4/mmm", "property": "Bader charges", "method": {"name": "r²SCAN, with Bader's analysis of the density", "program": "our DFT code", "known_error": "In our tests on over 100 crystals, our DFT code's and VASP's mean charges of an element differed by 0.01 e in the median, and by about 0.3 e at most, in perchlorates, where our DFT code's match a calculation with all the electrons."}, "notes": ["A Bader charge is not an oxidation state: in a salt it's usually smaller, and in an alloy it also counts how the atoms share the space.", "Our own script averages the atoms' charges, and gives any maximum of the density on a bond between two like atoms of a non-metal or metalloid to those atoms.", "Electrons between the atoms, as in an electride, count as an atom's unless the density has a maximum there.", "The values leave out spin–orbit coupling."], "structure": {"cell": {"a": 4.225, "c": 3.094}, "sites": [["Ir", "2e", 0, 0.5, 0.5], ["Zn", "1a", 0, 0, 0], ["Ge", "1c", 0.5, 0.5, 0]], "relaxed_in": "r²SCAN", "starting_structure": "a calculated one from the Alexandria database"}, "values": {"mean_charges_e": {"Ir": -0.67, "Zn": 0.69, "Ge": 0.65}, "mean_basin_volumes_Å3": {"Ir": 17.3, "Zn": 9.3, "Ge": 11.3}}, "ground_state": {"method": "r²SCAN", "program": "our DFT code", "energy_above_hull_meV_per_atom": 112, "magnetic_order": "none"}, "notes_on_the_results": {"notes": ["The remaining notes are on the crystal's structure and ground state.", "Another structure of this formula, one built by analogy with a form of Rh₂ZnGe, in space group Fm-3m, lies 16 meV per atom below the crystal."]}, "run_times": {"this_property": ["Our DFT code, r²SCAN single point with Bader charges (4 atoms, 3,630 k-points): 30 s on 4 vCPUs (Intel Xeon)."]}}